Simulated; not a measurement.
{"formula": "Mg2SbH", "space_group": "P2_1/m", "property": "Mössbauer parameters", "of": {"nucleus": "121Sb"}, "method": {"name": "r²SCAN", "program": "dft", "known_error": "In our tests its isomer shifts missed 16 measured ones by 0.5 mm/s on average, and its quadrupole couplings missed 83 measured ones of various elements, three of them Sb's, by 10% in the median."}, "notes": ["The parameters are for atoms at rest. Velocities are for the γ ray of 37.13 keV. The coupling is eQVzz, for the ground level's tabulated quadrupole moment Q of −543 mb (Stone, IAEA, INDC(NDS)-0833, 2021).", "The isomer shift is against InSb, from the density at the nucleus by a straight line that is fitted to the measured shifts of 16 sites. In our tests that line put InSb itself at +0.47 mm/s, and not at zero. How well it ranks similar crystals hasn't been tested.", "Spin–orbit coupling is left out, which can move the gradients at and beside Sb. In our tests it moved some heavy elements' by next to nothing, and Bi's in Bi₂Se₃ by over half.", "Where the asymmetry is near 1, the signs and Vzz's axis say little.", "The remaining notes are on the crystal's structure and ground state.", "The gap in r²SCAN is typically 20 to 30% too narrow, by our tests."], "structure": {"cell": {"a": 5.836, "b": 4.498, "c": 7.267, "beta": 109.02}, "sites": [["Mg", "2e", 0.1437, 0.25, 0.1723], ["Mg", "2e", 0.7441, 0.25, 0.422], ["Sb", "2e", 0.1418, 0.25, 0.7831], ["H", "2e", 0.4202, 0.25, 0.3821]], "relaxed_in": "r²SCAN", "starting_structure": "a calculated one from the Alexandria database"}, "values": {"sites": {"Sb": {"isomer_shift_mm_per_s": 1.44, "quadrupole_coupling_mm_per_s": 0.5, "Vzz_1e21_V_per_m2": -1.14, "asymmetry": 0.91, "Vzz_axis": "at 47° to its shortest bond (to Mg)"}}}, "ground_state": {"method": "r²SCAN", "program": "dft", "energy_above_hull_meV_per_atom": 58, "magnetic_order": "none"}, "notes_on_the_results": {"notes": ["By Löwdin's projections, Sb's valence shell holds 1.80 s and 4.97 p electrons, of which the p orbital along the axis of Vzz holds 1.68 electrons, and the two across it 1.65 each on average. These counts move charge from anions to cations, so they compare only between sites with like neighbours, and to about 0.03 electron. In our tests an imbalance of under 0.2 electron followed the gradient poorly. In a few test crystals an s electron was worth about −19 mm/s of shift, and a p electron +1.", "The remaining notes are on the crystal's structure and ground state.", "The crystal's relaxation began in space group P2_1 with 8 atoms in the primitive cell, and ended within 0.03 Å of the higher symmetry of space group P2_1/m."]}, "run_times": {"this_property": ["r²SCAN single point with electric field gradients (8 atoms, 210 k-points): 18 s on 4 vCPUs (Intel Xeon).", "r²SCAN single point (8 atoms, 210 k-points): 24 s on 4 vCPUs (Intel Xeon).", "Together these used 2.8 vCPU-minutes."]}}